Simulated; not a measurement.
{"film": "amorphous InGaZnO₄", "defect": "one H in an oxygen vacancy", "method": "Plane-wave PAW DFT in VASP 6.6.1, with the potentials In_d, Ga_d_GW, Zn, O and H, at 450 eV, in a periodic amorphous cell of about 72 metal atoms, made self-consistent at the one k-point (¼, ¼, ¼). Each run begins with a rough one in PBEsol, which in a charged cell gives a BRMIX warning, as it starts from neutral atoms. Every run is a single point at a structure that r²SCAN relaxed in our DFT code, in a cell that a learned potential had quenched. A defect's structure is a minimum from a search about one site. It needn't be the lowest there, nor its charge the stable one. The cell has one defect for about 100 O, and a uniform background cancels any charge. Its O are matched to the perfect film's by the least movement, which also names any vacant site, and a distance from the defect is from the nearest of that site and its H. r²SCAN and LAK are meta-GGAs, and HSE06 is a screened hybrid. A quadrupole coupling, as NMR sees it, is C_Q = eQV_zz/h, where V_zz is the largest principal value in size of the electric field gradient at the nucleus, with the atoms at rest and no spin. η is that tensor's asymmetry, from 0 to 1, and near 1 the sign of C_Q means little. Q is 2.85783 for ²H, −25.58 for ¹⁷O, 772 for ¹¹⁵In, 107 for ⁷¹Ga and 122 for ⁶⁷Zn, in mb (Pyykkö, Mol. Phys. 116, 1328, 2018), the last good to 8%. The cores are frozen, so their polarisation is left out. The atoms described are any H, any hydroxyl's O, the nearest metal to any H on metal and, where electrons are trapped, the nearby metal or pair of metals whose spheres gain most s electrons in r²SCAN. Beside an H, those must also match the metals that hold the electrons in our DFT code. If that leaves no O or no metal, the most changed one is added, which is that within 4 Å whose 1s level the defect moves most, up or down. In, Ga and Zn count as bonded to O within 2.65, 2.35 and 2.5 Å, and to H within 2.45, 2.2 and 2.25, and H to O within 1.3.", "film's_making": "The film is modelled by 8 cubic, periodic and stoichiometric cells of 168 atoms, with no surface and no hydrogen of their own. A learned potential cooled each from a melt, at 10 K/ps from 1,900 to 700 K, at no pressure. r²SCAN relaxed the cells to zero pressure, though a cube keeps a shear stress of about 1 GPa, and aged them: it put a vacancy (neutral, and +2) or a proton at each O, or a hydride beside each metal atom, relaxed, undid that and relaxed again, and kept any form that was over 0.04 eV lower with no O–O or metal–metal bond. A wider search can still find lower ones. A sputtered or ALD film isn't made so, and its structure may differ.", "known_errors": "Against PySCF's r²SCAN with all electrons in 11 small molecules, the gradients at In, Ga and Zn were on average 10 to 12% too small with the usual potentials, and 2 to 4% with semicore ones, which free the next s and p shells. With either they were about 4% too small at O, and 3% too large at H. In four cells of amorphous InGaZnO₄, semicore potentials raised In's by 10%, Ga's by 9% and Zn's by 4%. No value here is corrected for that. In five defects' cells with the usual potentials, a cutoff of 600 eV or four k-points moved an element's in r²SCAN by under 1% on average. No larger cell was tried, and no second code has repeated a film.", "lab_check": "Against seven measured couplings of Zn, Ga and O in crystalline oxides and hydroxides, r²SCAN's median miss was 20%, which misses our bar of 15%, LAK's 20% and HSE06's 18%. r²SCAN's were 20 to 26% too small at three Ga, 43% at the one Zn, and up to 17% too large at three O. With semicore potentials, which we tried afterwards, its median miss was 18%. We found none at In or H, or in a film.", "series": "Quadrupole couplings: single H atoms in oxygen vacancies in amorphous InGaZnO₄", "cell": {"name": "cell 6, site 131", "atoms_with_no_defect": "In24 Ga24 Zn24 O96", "side_Å": 12.75, "film's_density_g/cm³": 5.84}, "charge": "+1", "hydrogen_is": "H on metal", "metals_about_the_vacant_site_in_the_perfect_film": "InGaZn2", "atoms_within_4_Å_of_the_defect_or_described_below,_by_their_numbers_in_this_cell,_xyz_in_Å": "the vacant site: 0.39 2.22 -0.55; H 167: 0.00 0.00 0.00; Zn 59: -1.31 0.87 -0.07; O 100: 0.66 4.14 -0.04; Ga 47: 0.67 3.81 -1.77; In 9: 1.28 -0.98 1.57; Zn 66: 0.24 3.29 1.60; O 99: 1.92 -1.50 -0.50; O 87: 0.32 2.52 -3.08; O 120: -1.32 2.25 1.42; O 138: 2.05 0.97 1.41; O 130: -2.70 -0.06 0.94; O 74: -2.09 1.48 -1.81; O 123: 2.27 0.72 -2.26; In 5: 3.10 0.87 -0.41; Ga 25: -0.83 1.12 -3.15; Zn 65: -1.41 0.72 2.64; O 156: -1.34 -2.69 -0.80; O 157: -0.50 -1.07 2.91; O 77: -0.27 -0.63 -3.16; Zn 51: 1.71 -1.14 -2.54; O 122: 2.35 4.14 -2.39; O 142: -0.86 4.87 -2.21; Zn 52: -2.40 3.41 -2.08; Ga 44: -1.21 -2.16 -2.54; In 18: 0.71 -3.44 -0.58; O 85: 3.94 2.79 -0.41; O 144: 0.52 -3.20 1.59; O 159: 1.98 3.58 2.43; In 11: -3.21 -1.87 -0.01; In 17: 2.40 2.16 -3.81; Zn 50: 0.75 5.91 0.75; Zn 49: 3.65 3.27 1.46; Zn 60: -3.04 3.14 1.23; Ga 30: -1.00 -2.86 2.59", "nuclei": [{"nucleus": "²H of atom 167", "is": "an H on metal", "neighbours_(and_how_many_O_each_metal_has)": "Zn at 1.57 Å (3 O), In at 2.25 Å (6 O); nearest O at 2.48 and 2.67 Å", "C_Q_MHz": {"r²SCAN": 0.071, "LAK": 0.074, "HSE06": 0.072}, "η": {"r²SCAN": 0.1, "LAK": 0.1, "HSE06": 0.1}}, {"nucleus": "¹⁷O of atom 87", "is": "the most changed O within 4 Å", "neighbours_(and_how_many_O_each_metal_has)": "Ga at 1.82 Å (4 O), Ga at 1.86 Å (4 O), In at 2.23 Å (6 O)", "from_the_defect_Å": 2.54, "in_the_perfect_film": "Ga at 1.80 Å (4 O), Ga at 1.98 Å (5 O), In at 2.15 Å (6 O)", "moved_from_there_Å": 0.36, "in_the_perfect_film_in_r²SCAN": {"C_Q_MHz": 4.33, "η": 0.56}, "C_Q_MHz": {"r²SCAN": 5.22, "LAK": 4.91, "HSE06": 5.4}, "η": {"r²SCAN": 0.55, "LAK": 0.56, "HSE06": 0.54}}, {"nucleus": "⁶⁷Zn of atom 59", "is": "the nearest metal to an H on metal", "neighbours": "O at 1.96, 2.00 and 2.03 Å; H at 1.57 Å; nearest metal Zn at 2.72 Å", "from_the_defect_Å": 1.57, "in_the_perfect_film": "O at 1.94, 1.97, 2.00 and 2.07 Å; nearest metal Zn at 2.79 Å", "moved_from_there_Å": 0.47, "in_the_perfect_film_in_r²SCAN": {"C_Q_MHz": 39.7, "η": 0.35}, "C_Q_MHz": {"r²SCAN": -18.3, "LAK": -18.4, "HSE06": -19.2}, "η": {"r²SCAN": 0.74, "LAK": 0.77, "HSE06": 0.72}}], "other_atoms_within_4_Å": {"columns": "the atom (and its neighbours), its distance from the defect in Å, C_Q in MHz in the perfect film in r²SCAN, the same here in r²SCAN, LAK and HSE06, and η here in r²SCAN", "rows": ["O 100 (GaZn2, was Ga2Zn2) 2.00 4.00 5.24 4.87 5.43 0.89", "Ga 47 (4 O, was 5 O) 2.02 -8.2 32.3 32.2 33.6 0.69", "In 9 (6 O and 1 H, was 6 O) 2.25 202 148 146 155 0.42", "Zn 66 (4 O, was 5 O) 2.41 -18.5 28.1 28.5 29.0 0.82", "O 99 (In3GaZn) 2.48 1.03 2.29 2.20 2.36 0.31", "O 120 (Zn4) 2.61 2.79 1.60 1.48 1.67 0.90", "O 138 (In3) 2.67 4.42 4.87 4.44 5.19 0.53", "O 130 (InGaZn2) 2.86 -3.34 3.12 2.85 3.33 0.62", "O 74 (GaZn3) 2.88 1.91 1.48 1.46 1.53 0.68", "O 123 (In2Zn) 2.95 5.43 5.25 4.77 5.53 0.86", "In 5 (5 O) 3.04 294 -182 -180 -194 0.47", "Ga 25 (4 O) 3.07 -18.4 -14.5 -14.4 -15.0 0.38", "Zn 65 (5 O) 3.08 13.1 -14.3 -14.6 -14.8 0.99", "O 156 (In2Ga) 3.11 3.96 4.03 3.68 4.32 0.29", "O 157 (InGa2Zn) 3.14 -2.27 -2.00 -1.89 2.03 0.97", "O 77 (InGa2Zn) 3.23 -2.36 -2.60 -2.44 -2.74 0.33", "Zn 51 (5 O) 3.26 28.9 16.1 16.4 16.3 0.53", "O 122 (In2Ga2) 3.30 3.35 3.13 2.93 3.24 0.94", "O 142 (InGa2Zn) 3.36 1.11 1.96 1.82 2.06 0.92", "Zn 52 (4 O) 3.39 -20.4 27.6 28.1 28.2 0.92", "Ga 44 (5 O) 3.55 -25.4 -25.6 -25.8 -26.8 0.25", "In 18 (6 O) 3.56 -167 -104 -102 -110 0.58", "O 85 (In2GaZn, was InGaZn) 3.60 4.94 -2.59 -2.42 -2.76 0.92", "O 144 (In3Ga) 3.62 -2.02 -2.42 -2.20 -2.56 0.81", "O 159 (InGaZn2) 3.64 1.46 3.13 3.03 3.19 0.11", "In 11 (6 O) 3.71 -159 -154 -152 -163 0.34", "In 17 (6 O) 3.83 175 163 160 169 0.86", "Zn 50 (4 O) 3.92 -21.5 27.8 28.4 28.4 0.20", "Zn 49 (4 O) 3.97 25.5 18.3 18.7 18.5 0.91", "Zn 60 (4 O) 3.98 20.4 16.3 16.6 16.7 0.38", "Ga 30 (4 O) 3.99 -13.6 -14.6 -14.5 -15.3 0.75"]}, "run_times": ["r²SCAN ground state, with core levels and field gradients, in VASP, 2 runs (168 atoms): 497 to 1,256 s each on 16 vCPUs (Intel Xeon).", "LAK ground state, with core levels and field gradients, in VASP (168 atoms): 827 s on 16 vCPUs (AMD EPYC).", "HSE06 ground state, with core levels and field gradients, in VASP (168 atoms): 3,142 s on 16 vCPUs (AMD EPYC)."]}